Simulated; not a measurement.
{"formula": "La4CSb2", "space_group": "I4/mmm", "property": "orbital make-up of the electronic states", "method": {"name": "r²SCAN+rVV10, with Löwdin's projections of the states", "program": "our DFT code", "known_error": "In our tests on 61 crystals, our DFT code and VASP agreed within 0.05 eV on a centre and 1 point on a share nine times in ten, but another choice of orbitals often changes a share by 10 to 60% of itself, and typically moves a centre by 0.1 eV, or by 0.3 for an early metal's d and 0.7 for a metal's p."}, "notes": ["Our DFT code projects the states on free atoms' orbitals, made orthogonal by Löwdin's method, and our own script averages over energy, so counts and shares are approximate.", "A shell's centre is the mean energy of the middle 80% of its filled states, over all its element's atoms, and its marks are the means around their 10% and 90% points. Its count includes its share of the bonds, so a formally empty shell has one too.", "Energies are from the Fermi level, and states are counted down to −12 eV, or −17 for La 5d, C 2p, Sb 5s and Sb 5p. A shell may have gaps between its marks, so its centre is a mean and needn't be a level. Weight in a distant band can pull a mark far out, and the centre too.", "Densities of states are of both spins, and are converged to about 5%, except beside narrow peaks and in dips. Those at the Fermi level are averaged over about 0.1 eV, so beside a steep edge they take in its tail.", "The rest of the states lies in shells that aren't named, such as most elements' outer s, or in no orbital, as between the atoms. Most metals' empty p shells aren't projected on, so their neighbours' counts and shares take in part of that weight.", "The d shell of La is wide enough to take in part of the neighbours' states, so its weight in the filled states and at the Fermi level can be too high.", "The f shell of La is empty in the free atom, so its count is mixed in from other states, and its weight in the filled states and at the Fermi level depends much on the projection.", "These states are calculated without spin–orbit coupling, which would split Sb 5p."], "structure": {"cell": {"a": 5.092, "c": 16.538}, "sites": [["La", "4c", 0, 0.5, 0], ["La", "4e", 0, 0, 0.1601], ["C", "2a", 0, 0, 0], ["Sb", "4e", 0, 0, 0.3605]], "relaxed_in": "r²SCAN+rVV10", "starting_structure": "a calculated one from the Alexandria database"}, "values": {"filled_shells": {"La 5d": {"electrons_per_atom": 2.0, "centre_eV": null, "lower_mark_eV": null, "upper_mark_eV": -0.2}, "La 4f": {"electrons_per_atom": 0.2, "centre_eV": -1.72, "lower_mark_eV": -4.8, "upper_mark_eV": -0.2}, "C 2p": {"electrons_per_atom": 3.0, "centre_eV": -2.11, "lower_mark_eV": -3.3, "upper_mark_eV": -0.9}, "Sb 5s": {"electrons_per_atom": 1.5, "centre_eV": -9.41, "lower_mark_eV": -9.6, "upper_mark_eV": -9.2}, "Sb 5p": {"electrons_per_atom": 3.8, "centre_eV": -2.65, "lower_mark_eV": -3.5, "upper_mark_eV": -1.9}}, "states_at_the_fermi_level_per_eV_per_atom": 0.81, "mean_states_per_eV_per_atom_in_ranges_from_the_fermi_level": {"−1.5 to 0 eV": 0.35, "−0.3 to 0 eV": 0.63, "0 to 0.3 eV": 1.03, "0 to 1.5 eV": 1.42}, "shares_at_the_fermi_level_percent": {"La 5d": 78, "La 4f": 10, "Sb 5p": 4, "C 2p": 3, "the rest": 5}, "states_at_the_fermi_level_per_eV_per_atom_of_its_element": {"La 5d": 1.11, "La 4f": 0.14, "C 2p": 0.19, "Sb 5s": 0.009, "Sb 5p": 0.11}}, "ground_state": {"method": "r²SCAN+rVV10", "program": "our DFT code", "energy_above_hull_meV_per_atom": 76, "magnetic_order": "none"}, "notes_on_the_results": {"notes": ["Part of La 5d lies far down, among the s bands, which pull its lower mark down to −7.5 eV, and can pull its centre too, which comes out at −2.44 eV, so neither is given as a value.", "Within 1.5 eV of the Fermi level the density of states, per eV and atom and averaged over about 0.1 eV, is highest (4.91) at the upper end of that range. Within 1.5 eV of the Fermi level it is lowest (0.12) at −0.65 eV."]}, "run_times": {"this_property": ["Our DFT code, r²SCAN+rVV10 single point with density of states (7 atoms, 7×7×7 k-mesh, 14×14×14 k-mesh for the density of states): 20 s on 16 vCPUs (AMD EPYC)."]}}